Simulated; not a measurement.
{"formula": "Cs2MgMnCl6", "space_group": "Fm-3m", "property": "refractive index and optical absorption", "method": {"name": "r²SCAN+U+rVV10 by independent particles, moved to HSE06's gap, without excitons, local fields, phonons or spin–orbit coupling", "program": "dft", "known_error": "We have no test on magnets, and in our tests on 54 other crystals with direct gaps over 1.2 eV, it missed the refractive index measured below the gap by 3% on average."}, "notes": ["In a magnet one shift for all transitions is crude, and those within an ion's own shell, which colour many such crystals, are missing. Its magnetic order, with its orbitals, has less symmetry than the given structure, and so adds to any difference between polarisations. Domains, or warmth, would average that part out.", "The onsets share the error of HSE06's gap. We have no test on such salts of divalent manganese, and in our tests on ten ionic halides without moments, to which it gave 4 to 6 eV, HSE06 was 1.1 to 2.6 eV narrower than the measured band gap.", "The remaining notes are on the crystal's structure and ground state.", "In our tests on five chlorides and bromides, the gap in r²SCAN with a U was up to 1.5 eV too narrow.", "r²SCAN+U+rVV10 can choose the wrong magnetic order, or give one to a crystal that really has none."], "caution": "Some of these results are doubtful; see the notes after them.", "structure": {"cell": {"a": 10.13}, "sites": [["Cs", "8c", 0.25, 0.25, 0.25], ["Mg", "4a", 0, 0, 0], ["Mn", "4b", 0.5, 0.5, 0.5], ["Cl", "24e", 0.2485, 0, 0]], "relaxed_in": "r²SCAN+U+rVV10 (U = 1.7 eV on Mn)", "starting_structure": "a calculated one from the Alexandria database"}, "values": {"refractive_index_at_long_wavelengths": 1.76, "electronic_permittivity": 3.1, "refractive_index_at_589_nm": 1.79, "abbe_number": 44, "onset_of_direct_absorption_at_1_per_μm_eV": 5.67, "onset_above_band_gap_eV": 0.54, "onset_of_direct_absorption_at_10_per_μm_eV": 6.1, "direct_absorption_at_589_nm_per_μm": 0, "efficiency_of_an_ideal_solar_cell_0.5_μm_thick_by_direct_absorption_percent": 0.0}, "ground_state": {"method": "r²SCAN+U+rVV10", "program": "dft", "energy_above_hull_meV_per_atom": 11, "magnetic_order": "antiferromagnetic"}, "notes_on_the_results": {"notes": ["Every transition is moved up by 0.64 eV, which makes the least direct gap 5.13 eV, as in HSE06. That is also its band gap.", "The transition across r²SCAN+U+rVV10's least direct gap is forbidden or nearly so: its Kane energy 2|p|²/m is under 0.01 eV. The first transition at that point whose mean Kane energy is 1 eV or more lies 0.69 eV higher.", "Direct absorption that is under 1 per μm, but can still matter in a thick piece, begins at the least direct gap of 5.13 eV.", "The polarisations' onsets lie close together: their spread, from where one reaches 1 per μm to where all do, is 0.01 eV.", "Up to 12 eV, the mean ε₂, smoothed by 0.1 eV, has peaks of 1.6 at 6.6 eV, 4.1 at 8.7 eV and 4.7 at 10.4 eV.", "The order of its spins splits polarisations that the given structure makes alike, so the spread of the onsets is unsure, and the birefringence may owe something to that order."]}, "run_times": {"this_property": ["HSE06 single point with band energies (20 atoms, 18 k-points, bands at 4 k-points, spin-polarised): 63 s on 16 vCPUs (Intel Xeon).", "r²SCAN+U+rVV10 single point with independent-particle optics (20 atoms, 108 k-points, 189 bands, k·p interpolation between the k-points, spin-polarised): 51 s on 16 vCPUs (Intel Xeon).", "r²SCAN+U+rVV10 single point with independent-particle optics (20 atoms, 108 k-points, 1 k-point for the optics, 57 empty bands, spin-polarised): 34 s on 16 vCPUs (AMD EPYC).", "Together these used 39 vCPU-minutes."]}}